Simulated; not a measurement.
{"formula": "NaCu3TiTe4", "space_group": "P-43m", "property": "effective masses", "method": {"name": "r²SCAN+rVV10 without spin–orbit coupling or phonons, as the bare bands' conductivity masses, averaged over each edge's carriers at 300 K", "program": "The DFT code and BoltzTraP2 26.3.1", "known_error": "In our tests against HSE06 with spin–orbit coupling, r²SCAN's mean masses were 8% off for the electrons of 12 semiconductors and 13% off for the holes of nine, which were mostly too light."}, "notes": ["The distance to the next band is the least at one k-point, among the states within 0.1 eV of the edge.", "Spin–orbit coupling on its heavy atoms can change the masses markedly.", "Spin–orbit coupling splits a degenerate valence top, and in our tests on nine cubic crystals made the holes' density-of-states mass 1.8 times lighter.", "The remaining notes are on the crystal's structure and ground state.", "r²SCAN+rVV10 puts Cu's and Ag's filled d levels too high, so such a compound's gap is typically 0.6 to 1.1 eV too narrow, and can close."], "values": {"electron_mass_mₑ": 1.9, "electron_density_of_states_mass_mₑ": 3.9, "effective_density_of_conduction_states_at_300_K_per_cm3": 2e+20, "conduction_bottom_at": "X", "distance_to_the_next_conduction_band_eV": 0.14, "hole_mass_mₑ": 0.66, "hole_density_of_states_mass_mₑ": 1.6, "effective_density_of_valence_states_at_300_K_per_cm3": 5e+19, "valence_top_at": "R", "distance_to_the_next_valence_band_eV": 0.0}, "structure": {"cell": {"a": 6.218}, "sites": [["Na", "1a", 0, 0, 0], ["Cu", "3c", 0, 0.5, 0.5], ["Ti", "1b", 0.5, 0.5, 0.5], ["Te", "4e", 0.2619, 0.2619, 0.2619]], "relaxed_in": "r²SCAN+rVV10", "starting_structure": "a calculated one from the Open Quantum Materials Database"}, "ground_state": {"method": "r²SCAN+rVV10", "program": "dft", "energy_above_hull_meV_per_atom": 62, "magnetic_order": "none"}, "notes_on_the_results": {"notes": ["Three bands meet at the valence top, to within 5 meV."]}, "run_times": {"this_property": ["r²SCAN+rVV10 single point with band energies, 2 runs (9 atoms, 54 k-points): 15 s (bands at 19 k-points) and 22 s (bands at 36 k-points) on 4 vCPUs (Intel Xeon).", "r²SCAN+rVV10 single point with band energies, 4 runs (9 atoms, 54 k-points): from 6 s (bands at 106 k-points) to 39 s (bands at 320 k-points) on 16 vCPUs, summing to 76 s.", "BoltzTraP2, band interpolation and Boltzmann transport (9 atoms, 7 bands, 323 irreducible k-points): 14 s on 4 vCPUs (AMD EPYC).", "Together these used 24 vCPU-minutes."]}}